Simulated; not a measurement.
{"formula": "Mg4In3", "space_group": "P6_3/m", "property": "orbital make-up of the electronic states", "method": {"name": "r²SCAN, with Löwdin's projections of the states", "program": "our DFT code", "known_error": "In our tests on 61 crystals, our DFT code and VASP agreed within 0.05 eV on a centre and 1 point on a share nine times in ten, but another choice of orbitals often changes a share by 10 to 60% of itself, and typically moves a centre by 0.1 eV, or by 0.3 for an early metal's d and 0.7 for a metal's p."}, "notes": ["Our DFT code projects the states on free atoms' orbitals, made orthogonal by Löwdin's method, and our own script averages over energy, so counts and shares are approximate.", "A shell's centre is the mean energy of the middle 80% of its filled states, over all its element's atoms, and its marks are the means around their 10% and 90% points. Its count includes its share of the bonds, so a formally empty shell has one too.", "Energies are from the Fermi level, and states are counted down to −17 eV. A shell may have gaps between its marks, so its centre is a mean and needn't be a level. Weight in a distant band can pull a mark far out, and the centre too.", "Densities of states are of both spins, and are converged to about 5%, except beside narrow peaks and in dips. Those at the Fermi level are averaged over about 0.1 eV, so beside a steep edge they take in its tail.", "The rest of the states lies in shells that aren't named, such as most elements' outer s, or in no orbital, as between the atoms. Most metals' empty p shells aren't projected on, so their neighbours' counts and shares take in part of that weight.", "These states are calculated without spin–orbit coupling, which would split In 5p."], "values": {"filled_shells": {"In 5s": {"electrons_per_atom": 1.5, "centre_eV": -5.27, "lower_mark_eV": -8.3, "upper_mark_eV": -1.1}, "In 5p": {"electrons_per_atom": 2.7, "centre_eV": -3.08, "lower_mark_eV": -6.7, "upper_mark_eV": -0.7}}, "states_at_the_fermi_level_per_eV_per_atom": 0.42, "mean_states_per_eV_per_atom_in_ranges_from_the_fermi_level": {"−1.5 to 0 eV": 0.37, "−0.3 to 0 eV": 0.41, "0 to 0.3 eV": 0.39, "0 to 1.5 eV": 0.42}, "shares_at_the_fermi_level_percent": {"In 5p": 48, "In 5s": 14, "the rest": 38}, "states_at_the_fermi_level_per_eV_per_atom_of_its_element": {"In 5s": 0.14, "In 5p": 0.47}}, "structure": {"cell": {"a": 8.453, "c": 5.204}, "sites": [["Mg", "2c", "1/3", "2/3", 0.25], ["Mg", "6h", 0.037, 0.2336, 0.25], ["In", "6h", 0.4626, 0.3749, 0.25]], "relaxed_in": "r²SCAN", "starting_structure": "a calculated one from the Open Quantum Materials Database"}, "ground_state": {"method": "r²SCAN", "program": "our DFT code", "energy_above_hull_meV_per_atom": 44, "magnetic_order": "none"}, "notes_on_the_results": {"notes": ["Within 1.5 eV of the Fermi level the density of states, per eV and atom and averaged over about 0.1 eV, is highest (0.49) at +0.65 eV. Within 1.5 eV of the Fermi level it is lowest (0.30) at −0.60 eV.", "The remaining notes are on the crystal's structure and ground state.", "Another structure of this formula, one from Alexandria in space group Immm, lies 36 meV per atom below the crystal."]}, "run_times": {"this_property": ["Our DFT code, r²SCAN single point with density of states (14 atoms, 175 k-points, 1,053-point k-mesh for the density of states): 22 s on 16 vCPUs (Intel Xeon)."]}}